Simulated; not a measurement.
{"formula": "Th4GeTe4", "space_group": "C2/m", "property": "plasma frequency and Fermi velocity", "method": {"name": "r²SCAN+rVV10", "program": "The DFT code and BoltzTraP2 26.3.1", "known_error": "In our tests on 28 metals, its plasma frequencies missed the measured ones by 13% in the median and were mostly too high, most of all in the magnets Fe and FeSn, at 1.7 and 2.6 times the measured."}, "notes": ["BoltzTraP2 interpolated the bands from 551 irreducible k-points. The sums over the Fermi surface are at 300 K, without spin–orbit coupling. The plasma frequency is Drude's, unscreened. All electrons are taken to have one mean free path λ, which isn't calculated. Correlations that make electrons heavier are left out."], "values": {"plasma_frequency_eV": 2.25, "rms_fermi_velocity_1e5_m_per_s": 3.84, "resistivity_times_mean_free_path_1e-16_ohm_m2": 40.5, "lowest_plasma_frequency_eV": 1.16, "highest_plasma_frequency_eV": 3.0, "resistivity_times_mean_free_path_along_best_axis_1e-16_ohm_m2": 25.7, "resistivity_times_mean_free_path_along_worst_axis_1e-16_ohm_m2": 109}, "structure": {"cell": {"a": 14.54, "b": 4.372, "c": 10.831, "beta": 120.17}, "sites": [["Th", "4i", 0.1887, 0, 0.2831], ["Th", "4i", 0.4081, 0, 0.0871], ["Ge", "2a", 0, 0, 0], ["Te", "4i", 0.1845, 0, 0.7848], ["Te", "4i", 0.4006, 0, 0.5913]], "relaxed_in": "r²SCAN+rVV10", "starting_structure": "a calculated one from the Alexandria database"}, "ground_state": {"method": "r²SCAN+rVV10", "program": "dft", "energy_above_hull_meV_per_atom": 4, "magnetic_order": "none"}, "notes_on_the_results": {"notes": ["The plasma frequency is 3.00 eV along b, 2.20 along a and 1.16 normal to the ab plane, with a root mean square of 2.25. On their own k-mesh, these sums have 0.43 states per eV and atom at the Fermi level.", "The resistivity times λ is 25.7 × 10⁻¹⁶ Ω m² along b, 38.7 along a and 109 normal to the ab plane, with a harmonic mean of 40.5."]}, "run_times": {"this_property": ["r²SCAN+rVV10 single point with band energies, 5 runs (9 atoms, 144 k-points): from 21 s (bands at 85 k-points) to 49 s (bands at 198 k-points) on 16 vCPUs (Intel Xeon), summing to 2.6 min.", "BoltzTraP2, band interpolation and Boltzmann transport, 3 runs (9 atoms, 5 bands): from 2 s (85 irreducible k-points) to 3 s (551 irreducible k-points) on 4 vCPUs (AMD EPYC), summing to 7 s.", "Together these used 42 vCPU-minutes."]}}